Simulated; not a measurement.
{"formula": "FrCe2Br8", "space_group": "P-1", "property": "refractive index and optical absorption", "method": {"name": "r²SCAN+U by independent particles, moved to HSE06's gap, without excitons, local fields, phonons or spin–orbit coupling", "program": "dft"}, "notes": ["Coordinates of k are in the reciprocal axes of the conventional cell.", "The remaining notes are on the crystal's structure and ground state.", "Nearly all the compounds of Fr from which the hull is built are copies of like elements' compounds, so a missing competing phase is likelier than usual.", "An order of f orbitals can distort a crystal far more here than it really does.", "In our tests on UO₂, CeO₂ and CeF₃, the gap in r²SCAN+U was about 1 to 3 eV too narrow (against the measured gaps in Chen and Kaltsoyannis, J. Phys. Chem. C 126, 11426, 2022; Lukens et al., Chemical Science, 2023; and Itoh et al., Journal of Luminescence, 2009).", "r²SCAN+U can choose the wrong magnetic order, or give one to a crystal that really has none."], "caution": "Some of these results are doubtful; see the notes after them.", "values": {"refractive_index_at_589_nm": null, "onset_of_direct_absorption_at_1_per_μm_eV": null}, "structure": {"cell": {"a": 7.086, "b": 7.143, "c": 9.307, "alpha": 92.28, "beta": 110.12, "gamma": 101.71}, "sites": [["Fr", "1a", 0, 0, 0], ["Ce", "2i", 0.229, 0.3093, 0.56], ["Br", "2i", 0.0771, 0.5872, 0.7119], ["Br", "2i", 0.1576, 0.9178, 0.4111], ["Br", "2i", 0.434, 0.3426, 0.3309], ["Br", "2i", 0.4364, 0.1876, 0.835]], "relaxed_in": "r²SCAN+U (U = 1 eV on Ce)", "starting_structure": "a guess, made by putting other elements into another crystal's structure, with its cell estimated from like compounds, by learned potentials and a fit to DFT's volumes"}, "ground_state": {"method": "r²SCAN+U", "program": "dft", "energy_above_hull_meV_per_atom": 45, "magnetic_order": "ferromagnetic", "kind_of_order_is_decided_in_this_method": false}, "notes_on_the_results": {"notes": ["The unshifted direct gap is under 0.15 eV. The dipoles grow as one over that gap, and a shift doesn't shrink them, so the absorption near the edge can be far too high. So none of the figures in these notes is given as a value.", "Optical spectrum by independent particles, in the DFT code with r²SCAN+U, without excitons, local fields, phonons or spin–orbit coupling. Every transition is moved up by 0.20 eV, which makes the least direct gap 0.31 eV, as in HSE06. The band gap in HSE06 is 0.23 eV, and without phonons nothing is absorbed between the two.", "The transition across r²SCAN+U's least direct gap, at the zone-boundary point k = (−0.5, 0.5, 0.5), is weak: its Kane energy 2|p|²/m is 0.01 eV, as a mean over polarisations. No transition at that point up to 3.0 eV higher has a mean Kane energy of 1 eV. But absorption is strong just above that gap, from transitions at other k-points, so this one doesn't describe the edge, which is given no Kane energy.", "Averaged over polarisations, absorption reaches 1 per μm (10⁴ cm⁻¹) at 0.31 eV, which is 0.08 eV above the band gap of 0.23 eV, and 10 per μm at 0.32 eV. At 589 nm (2.10 eV) it is 4.3 per μm.", "Some polarisation reaches 1 per μm at 0.31 eV, but from 0.66 to 0.87 eV none does, and only at 1.01 eV do they all. So no spread is given. The first polarisation lies at 40° from a and the last at 15° from b, 67° apart. In between, the strongest absorption falls back to 0.00 per μm, at 0.66 eV.", "Up to 7 eV, the mean ε₂, smoothed by 0.1 eV, has peaks of 0.76 at 1.1 eV, 1.8 at 2.8 eV and 0.77 at 4.2 eV.", "With the ions held, the mean permittivity is 8.52 in the static limit, for a long-wave index of 2.92 and a birefringence of 2.164. At 589 nm the mean refractive index is 2.16 (2.09 at 25° from a, 2.13 at 18° from b and 2.25 at 48° from c), with a birefringence of 0.153. That photon's energy lies above the direct gap, so the index there is the real part of a complex one, and can change fast with the wavelength. The mean index rises by 0.0726 from 656 to 486 nm, for an Abbe number of 15.9, which doesn't count, since the crystal absorbs at or near those wavelengths.", "Sunlight (AM1.5G) offers 69.0 mA/cm² above the band gap of 0.23 eV, of which a film 500 nm thick on a mirror, with no reflection at its front, absorbs 44.5 by direct transitions. With only the radiative loss of a perfect absorber with that gap, the film's efficiency would be 1.2%.", "The shift exceeds the gap that it corrects, so the strength of the absorption near the edge is uncertain. In a magnet one shift for all transitions is crude, and those within an ion's own shell, which colour many such crystals, are missing. r²SCAN+U misplaces the f levels of Ce, so the transitions from or to them are unreliable.", "The remaining notes are on the crystal's structure and ground state.", "The crystal's relaxation began in space group C2/m with 11 atoms in the primitive cell, and didn't keep that symmetry.", "The magnetic order is undecided, since the lowest states are too close to rank with confidence."], "on_the_method": {"known_error": "Our tests don't cover a spectrum that fails its checks."}}, "run_times": {"this_property": ["HSE06 single point with band energies, 3 runs (11 atoms, 18 k-points, bands at 7 k-points, spin-polarised): 8.9 to 11 min each on 32 vCPUs (Intel Xeon), summing to 30 min.", "PBEsol+U single point, 2 runs (11 atoms, 8 k-points, spin-polarised): 35 s to 6.9 min each on 4 vCPUs (Intel Xeon).", "PBEsol+U search for the lowest filling of the orbitals (11 atoms, 8 k-points, spin-polarised, light settings): 96 s on 4 vCPUs (Intel Xeon).", "r²SCAN+U single point with independent-particle optics, 2 runs (11 atoms, 280 k-points, spin-polarised): 6.1 min (1 k-point for the optics, 40 empty bands) and 38 min (97 empty bands, k·p interpolation between the k-points) on 16 vCPUs (Intel Xeon).", "Together these used 28 vCPU-hours."]}}